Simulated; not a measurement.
{"formula": "Pd5Pt", "space_group": "C2/m", "property": "band gap", "method": {"name": "HSE06, without phonons or spin–orbit coupling", "program": "dft", "known_error": "In our tests HSE06 closed several narrow gaps, of up to 0.3 eV, and an optical one of 0.75 eV. A zero can also be false where the real crystal has a lower symmetry."}, "notes": ["The remaining notes are on the crystal's structure and ground state.", "The magnetic orders were compared without spin–orbit coupling, which is strong on Pt, and can change which is lowest."], "caution": "The crystal's structure or ground state is in some doubt; see the notes after the results.", "values": {"band_gap_eV": 0.0}, "structure": {"cell": {"a": 4.797, "b": 8.311, "c": 4.792, "beta": 109.36}, "sites": [["Pd", "2a", 0, 0, 0], ["Pd", "4g", 0, 0.3346, 0], ["Pd", "4h", 0, 0.1671, 0.5], ["Pt", "2d", 0, 0.5, 0.5]], "relaxed_in": "r²SCAN", "starting_structure": "a guess, made by putting other elements into another crystal's structure, and relaxing or resizing it with learned potentials"}, "ground_state": {"method": "r²SCAN", "program": "dft", "energy_above_hull_meV_per_atom": 2, "band_gap_eV": 0.0, "band_gap_with_spin_orbit_eV": 0.0, "magnetic_order": "ferromagnetic"}, "notes_on_the_results": {"notes": ["Neither spin has a gap at the Fermi level in HSE06.", "The remaining notes are on the crystal's structure and ground state.", "DFT often gives a metal weak moments that the real one lacks, so this one's may not be real.", "Spin–orbit coupling takes the ground state's density of states at the Fermi level from 1.39 to 1.66 per eV per atom. So large a change may come from a sharp peak, and is then unreliable.", "Spin–orbit coupling takes the ground state's largest spin moment from 0.51 to 0.35 μB."]}, "run_times": {"this_property": ["HSE06 single point with band energies (6 atoms, 192 k-points, bands at 8 k-points, spin-polarised): 8.5 min on 16 vCPUs (AMD EPYC).", "HSE06 single point (6 atoms, 192 k-points, spin-polarised): 3.0 min on 16 vCPUs (AMD EPYC).", "Together these used 3.1 vCPU-hours."]}}